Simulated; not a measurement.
{"formula": "Cs2Na2NpSe4", "space_group": "C2/m", "property": "refractive index and optical absorption", "method": {"name": "r²SCAN+rVV10 by independent particles, moved to HSE06's gap, without excitons, local fields, phonons or spin–orbit coupling", "program": "dft", "known_error": "We have no test on magnets, and in our tests on 54 other crystals with direct gaps over 1.2 eV, it missed the refractive index measured below the gap by 3% on average."}, "notes": ["Spin–orbit coupling, which is left out, splits a partly filled f shell, and may change the gap and this spectrum markedly.", "The onsets share the error of HSE06's gap. We have no test on such magnets, and in our tests on four magnetic dioxides of actinides HSE06 missed the measured gap by 0.3 eV on average.", "Coordinates of k are in the reciprocal axes of the conventional cell.", "The remaining notes are on the crystal's structure and ground state.", "A partly filled 5f shell has several states in r²SCAN, and a calculation can end in one that is up to 0.1 eV per atom above the lowest, with another gap and another ranking of the magnetic orders.", "The ground state's moments on neptunium are the spins alone, without the orbital moments that spin–orbit coupling brings. The real moments on neptunium, and their order, may be quite different, or they may vanish.", "r²SCAN puts the filled 5f levels of neptunium too high and the empty ones too low, so the real gap may be much wider than r²SCAN's.", "With spin–orbit coupling a gap in r²SCAN+rVV10 is usually too narrow, so it needn't be nearer the real one than the gap without.", "r²SCAN+rVV10 can choose the wrong magnetic order, or give one to a crystal that really has none."], "caution": "Some of these results are doubtful; see the notes after them.", "structure": {"cell": {"a": 16.584, "b": 4.427, "c": 8.285, "beta": 110.33}, "sites": [["Cs", "4i", 0.1358, 0, 0.5606], ["Na", "4i", 0.3198, 0, 0.0288], ["Np", "2a", 0, 0, 0], ["Se", "4i", 0.1821, 0, 0.1689], ["Se", "4i", 0.4914, 0, 0.2235]], "relaxed_in": "r²SCAN+rVV10", "starting_structure": "a calculated one from the Alexandria database"}, "values": {"refractive_index_at_long_wavelengths": 2.13, "electronic_permittivity": 4.54, "refractive_index_at_589_nm": 2.29, "refractive_index_at_589_nm_by_polarisation": {"at 5° from c": 2.15, "nearly perpendicular to the bc plane": 2.32, "along b": 2.38}, "birefringence_at_long_wavelengths": 0.137, "birefringence_at_589_nm": 0.231, "abbe_number": null, "onset_of_direct_absorption_at_1_per_μm_eV": 2.4, "onset_above_band_gap_eV": 0.39, "onset_of_direct_absorption_at_10_per_μm_eV": 2.88, "direct_absorption_at_589_nm_per_μm": 0, "efficiency_of_an_ideal_solar_cell_0.5_μm_thick_by_direct_absorption_percent": 11.2}, "ground_state": {"method": "r²SCAN+rVV10", "program": "dft", "energy_above_hull_meV_per_atom": 54, "magnetic_order": "ferromagnetic", "kind_of_order_is_decided_in_this_method": false}, "notes_on_the_results": {"notes": ["Every transition is moved up by 1.45 eV, which makes the least direct gap 2.26 eV, as in HSE06. The band gap in HSE06 is 2.01 eV, and without phonons nothing is absorbed between the two.", "The transition across r²SCAN+rVV10's least direct gap, at a point near k = (0, 0.27, 0), is forbidden or nearly so: its Kane energy 2|p|²/m is under 0.01 eV. The first transition at that point whose mean Kane energy is 1 eV or more lies 2.23 eV higher.", "Some polarisation reaches 1 per μm at 2.35 eV, and at 2.65 eV all of them do, a spread of 0.30 eV. The first polarisation lies at 12° from a and the last at 51° from c, 72° apart. In between, the strongest absorption falls back to 1.1 per μm, at 2.60 eV.", "Up to 9 eV, the mean ε₂, smoothed by 0.1 eV, has peaks of 2.1 at 3.1 eV, 5.1 at 6.3 eV and 5.7 at 7.2 eV.", "The mean index rises by 0.1726 from 656 to 486 nm, for an Abbe number of 7.5, which doesn't count, since the crystal absorbs at or near those wavelengths.", "Sunlight (AM1.5G) offers 14.3 mA/cm² above the band gap of 2.01 eV, of which a film 500 nm thick on a mirror, with no reflection at its front, absorbs 7.2 by direct transitions. With only the radiative loss of a perfect absorber with that gap, a film's efficiency would be 11.2%. That is as uncertain as the absorption near the edge.", "The shift exceeds the gap that it corrects, so the strength of the absorption near the edge is uncertain. Where that absorption is strong, the index is uncertain too, even at long wavelengths. In a magnet one shift for all transitions is crude, and those within an ion's own shell, which colour many such crystals, are missing. With Np, spin–orbit coupling could lower the edge by anything from almost nothing to about 1.2 eV, and no value from this spectrum is corrected for that. If p, d or f levels of Np form a band edge, spin–orbit coupling mixes them, which can brighten a weak or forbidden transition, though not one that parity forbids, and can shrink the spread between polarisations. r²SCAN+rVV10 misplaces the f levels of Np, so the transitions from or to them are unreliable.", "The remaining notes are on the crystal's structure and ground state.", "The magnetic order is undecided, since the lowest states are too close to rank with confidence.", "The gap depends on the order: in r²SCAN+rVV10 and on the same k-points, another state, with opposed spins and no net moment, has a gap that is 0.05 eV wider."]}, "run_times": {"this_property": ["HSE06 single point with band energies, 2 runs (9 atoms, 36 k-points, bands at 7 k-points, spin-polarised): 7.3 to 11 min each on 16 vCPUs (Intel Xeon).", "PBEsol+U single point, 2 runs (9 atoms, 12 k-points, spin-polarised): 9 s to 1.9 min each on 4 vCPUs (Intel Xeon).", "PBEsol+U search for the lowest filling of the orbitals (9 atoms, 12 k-points, spin-polarised, light settings): 2.4 min on 4 vCPUs (Intel Xeon).", "r²SCAN+rVV10 single point with independent-particle optics, 2 runs (9 atoms, 160 k-points, spin-polarised): 81 s (1 k-point for the optics, 28 empty bands) and 4.1 min (62 empty bands, k·p interpolation between the k-points) on 16 vCPUs.", "Together these used 6.7 vCPU-hours."]}}